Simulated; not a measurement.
{"formula": "PbCd2Cl6", "space_group": "P-31m", "property": "band gap", "method": {"name": "HSE06, without phonons or spin–orbit coupling, but for the values that name the coupling", "program": "dft", "known_error": "In our tests on ten halides of Tl or Pb, HSE06 without spin–orbit coupling missed the measured gap by 0.3 eV on average, either way."}, "notes": ["HSE06's band edges were sought on its k-mesh, at points where the ground state's bands lie at or near their edges, and where its own levels pointed to a narrower gap. So a place that symmetry doesn't fix is usually taken from those bands, and is only rough.", "The change that spin–orbit coupling makes to the gap is from HSE06 made self-consistent with it.", "In our tests on five halides of Tl or Pb, HSE06's gap with the coupling was 0.4 to 1.0 eV narrower than the measured one.", "Coordinates of k are in the reciprocal axes of the conventional cell."], "structure": {"cell": {"a": 6.725, "c": 6.178}, "sites": [["Pb", "1a", 0, 0, 0], ["Cd", "2d", "1/3", "2/3", 0.5], ["Cl", "6k", 0.3577, 0, 0.26]], "relaxed_in": "r²SCAN+rVV10", "starting_structure": "a calculated one from the Alexandria database"}, "values": {"band_gap_eV": 4.5, "gap_type": "indirect", "valence_top_at": "near k = (0.33, 0.33, 0.19)", "conduction_bottom_at": "near k = (0.39, 0.22, 0.32)", "least_direct_gap_eV": 4.55, "least_direct_gap_at": "near k = (0.33, 0.3, 0.26)", "band_gap_with_spin_orbit_eV": 3.87, "gap_type_with_spin_orbit": "indirect, but nearly direct", "least_direct_gap_with_spin_orbit_eV": 3.89}, "ground_state": {"method": "r²SCAN+rVV10", "program": "dft", "energy_above_hull_meV_per_atom": 25, "band_gap_eV": 3.9, "band_gap_with_spin_orbit_eV": 3.31, "magnetic_order": "none"}, "notes_on_the_results": {"notes": ["At their nearest, the two edges' k-points lie 0.17 Å⁻¹ apart."]}, "run_times": {"this_property": ["HSE06 single point with band energies, 2 runs (9 atoms, 3×3×3 k-mesh): 8 s (bands at 6 k-points) and 12 s (bands at 4 k-points) on 16 vCPUs (AMD EPYC).", "HSE06+SOC single point with band energies (9 atoms, 3×3×3 k-mesh, bands at 4 k-points): 79 s on 16 vCPUs (Intel Xeon).", "Together these used 26 vCPU-minutes."]}}